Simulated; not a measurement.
{"formula": "Ba6NiRh", "space_group": "R-3", "property": "plasma frequency and Fermi velocity", "method": {"name": "r²SCAN", "program": "The DFT code and BoltzTraP2 26.3.1", "known_error": "In our tests on 28 metals, its plasma frequencies missed the measured ones by 13% in the median and were mostly too high, most of all in the magnets Fe and FeSn, at 1.7 and 2.6 times the measured."}, "notes": ["BoltzTraP2 interpolated the bands from 2024 irreducible k-points. The sums over the Fermi surface are at 300 K, without spin–orbit coupling. The plasma frequency is Drude's, unscreened. All electrons are taken to have one mean free path λ, which isn't calculated. Correlations that make electrons heavier are left out.", "These are the figures of the magnetic order that is given, and can change much with that order.", "The remaining notes are on the crystal's structure and ground state.", "r²SCAN can give a metal moments that are too large, or that the real one lacks, and can choose the wrong order."], "caution": "The crystal's structure or ground state is in some doubt; see the notes after the results.", "structure": {"cell": {"a": 7.709, "c": 22.139}, "sites": [["Ba", "18f", 0.0032, 0.3511, 0.2491], ["Ni", "3a", 0, 0, 0], ["Rh", "3b", 0, 0, 0.5]], "relaxed_in": "r²SCAN", "starting_structure": "a calculated one from the Alexandria database"}, "values": {"plasma_frequency_eV": 1.74, "rms_fermi_velocity_1e5_m_per_s": 3.23, "resistivity_times_mean_free_path_1e-16_ohm_m2": 56.8, "lowest_plasma_frequency_eV": 1.63, "highest_plasma_frequency_eV": 1.94, "resistivity_times_mean_free_path_along_best_axis_1e-16_ohm_m2": 49.6, "resistivity_times_mean_free_path_along_worst_axis_1e-16_ohm_m2": 61.3, "spin_polarisation_of_current_percent": 13}, "ground_state": {"method": "r²SCAN", "program": "dft", "energy_above_hull_meV_per_atom": 69, "magnetic_order": "ferromagnetic", "kind_of_order_is_decided_in_this_method": false}, "notes_on_the_results": {"notes": ["The plasma frequency is 1.63 eV in the ab plane and 1.94 along c, with a root mean square of 1.74.", "The resistivity times λ is 61.3 × 10⁻¹⁶ Ω m² in the ab plane and 49.6 along c, with a harmonic mean of 56.8.", "The mean plasma frequency is 1.30 eV for the majority spin and 1.15 eV for the minority spin, which add in squares. In these sums the two spins have 0.24 and 0.29 states per eV and atom, with root-mean-square velocities of 3.61 and 2.88 × 10⁵ m/s. With one relaxation time, the current's spin polarisation is 13%, in favour of the majority spin.", "The remaining notes are on the crystal's structure and ground state.", "The magnetic order is undecided, since the lowest states are too close to rank with confidence."]}, "run_times": {"this_property": ["r²SCAN single point with band energies, 10 runs (8 atoms, 245 k-points, spin-polarised): from 34 s (bands at 40 k-points) to 3.2 min (bands at 1,012 k-points) on 16 vCPUs (Intel Xeon), summing to 18 min.", "BoltzTraP2, band interpolation and Boltzmann transport, 5 runs (8 atoms): from 3 s (10 bands, 40 irreducible k-points) to 26 s (11 bands, 2,024 irreducible k-points) on 4 vCPUs, summing to 44 s.", "Together these used 4.8 vCPU-hours."]}}